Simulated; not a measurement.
{"formula": "MnCoRhGe", "space_group": "F-43m", "property": "Raman spectrum", "method": {"name": "harmonic modes at Γ, from force constants by displacements in r²SCAN", "program": "The DFT code, with our own scripts for the modes and their symmetries", "known_error": "In our tests on 8 metals, half of 23 measured Raman lines were met within 2.1%, but three were 13 to 15% off."}, "notes": ["Only a few kinds of bond are examined in naming a mode's motion, so it may also stretch others.", "The lines' areas aren't calculated.", "Scattering by magnons is left out.", "The k-points can move a metal's low modes far: in our tests a denser mesh raised one by half in one metal, and made a large imaginary one real in another.", "The remaining notes are on the crystal's structure and ground state.", "r²SCAN puts the magnetic metals Cr, Fe and Co too low in energy beside many of their compounds, so one that has been made can seem unstable, most of all where that element is among its competing phases.", "r²SCAN can give a metal moments that are too large, or that the real one lacks, and can choose the wrong order."], "caution": "Some of these results are doubtful; see the notes after them.", "values": {"lines_allowed_by_symmetry": 3, "strongest_line_cm-1": null, "strongest_line_percent_of_area": null, "strongest_line_efficiency_1e-9_per_cm_per_sr": null, "total_efficiency_1e-9_per_cm_per_sr": null, "lines": [{"frequency_cm-1": 201, "symmetry": "T2", "kinetic_energy_and_motion": "Ge 73%; stretches Rh–Ge"}, {"frequency_cm-1": 208, "symmetry": "T2", "kinetic_energy_and_motion": "Co 62%, Rh 36%; stretches Co–Ge"}, {"frequency_cm-1": 260, "symmetry": "T2", "kinetic_energy_and_motion": "Mn 70%, Co 16%"}], "optical_modes_by_where_symmetry_allows_them": {"Raman and infrared": "3T2"}}, "structure": {"cell": {"a": 5.894}, "sites": [["Mn", "4a", 0, 0, 0], ["Co", "4c", 0.25, 0.25, 0.25], ["Rh", "4d", 0.75, 0.75, 0.75], ["Ge", "4b", 0.5, 0.5, 0.5]], "relaxed_in": "r²SCAN", "starting_structure": "a calculated one from the Materials Cloud three-dimensional crystals database, as copied in the data set Massive Atomic Diversity"}, "ground_state": {"method": "r²SCAN", "program": "dft", "energy_above_hull_meV_per_atom": 24, "magnetic_order": "ferromagnetic"}, "notes_on_the_results": {"notes": ["In r²SCAN the crystal has no gap, so any laser would be in resonance.", "A separate calculation of its harmonic spectrum, by frozen waves, found no imaginary mode at its own wavevectors.", "The remaining notes are on the crystal's structure and ground state.", "The crystal lies 24 meV per atom above another structure of this formula, one from our own calculations in space group P4/nmm."]}, "run_times": {"this_property": ["r²SCAN finite-difference Γ-point phonons with their ground state (4 atoms, 16×16×16 k-mesh, spin-polarised): 2.7 min on 16 vCPUs (AMD EPYC)."]}}